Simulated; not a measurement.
{"formula": "Tl3PbCu2F9", "space_group": "C2/m", "property": "relaxed structure and formation energy", "method": {"name": "r²SCAN", "program": "dft", "known_error": "On oxides and halides in our tests, it missed measured formation enthalpies by 0.07 eV per atom and volumes by 1% on average. Its competing phases and elements may have used any of our builds. Put on one zero, their energies agreed within 0.13 meV per atom in nine of ten, but about one magnetic run in fifty ended in another state."}, "notes": ["A learned potential took the relaxation's first steps, and DFT finished it. No distortion of lower symmetry was looked for, except any that an order of spins or orbitals brings, so the crystal may be unstable against one.", "The values with spin–orbit coupling rest on a further run, with no atom moved and the spins started along c. All the others leave it out. In our tests on four compounds of Pb, formation energies lay 0.12 eV per atom below measured enthalpies on average without the coupling, and 0.03 below with it.", "The hull is built from a list of measured and predicted phases of these elements, in the same method. Most of those were relaxed by a learned potential and then loosely by DFT, which in a few left the potential's cell as it was.", "In our tests the cohesive energies of 22 transition metals missed by 0.4 eV per atom on average, and a compound carries its elements' errors in proportion.", "Without spin–orbit coupling, which lowers free atoms of Tl, Pb, Bi and Po, the cohesive energy is too high.", "A label such as Tl1 counts that element's sites, in the structure's order.", "The formation energy is relative to hcp Tl, fcc Pb, fcc Cu and F₂ molecules.", "Our list of phases has no other structure of this formula, so none was compared.", "r²SCAN can choose the wrong magnetic order, or give one to a crystal that really has none."], "caution": "Some of these results are doubtful; see the notes after them.", "structure": {"cell": {"a": 18.58, "b": 5.936, "c": 10.425, "beta": 121.98}, "sites": [["Tl", "2a", 0, 0, 0], ["Tl", "2d", 0, 0.5, 0.5], ["Tl", "4i", 0.1226, 0, 0.459], ["Tl", "4i", 0.3314, 0, 0.0033], ["Pb", "4i", 0.2488, 0, 0.2759], ["Cu", "4i", 0.0898, 0, 0.7664], ["Cu", "4i", 0.4376, 0, 0.782], ["F", "2b", 0, 0.5, 0], ["F", "2c", 0, 0, 0.5], ["F", "4i", 0.1852, 0, 0.0229], ["F", "4i", 0.379, 0, 0.5727], ["F", "8j", 0.0182, 0.2329, 0.7742], ["F", "8j", 0.1405, 0.2567, 0.2193], ["F", "8j", 0.1565, 0.2277, 0.7471]], "relaxed_in": "r²SCAN", "before_relaxation": {"source": "a calculated one from the Alexandria database", "space_group": "P-3m1", "cell": {"a": 6.091, "c": 7.785}, "sites": [["Tl", "1a", 0, 0, 0], ["Tl", "2d", "1/3", "2/3", 0.2937], ["Pb", "1b", 0, 0, 0.5], ["Cu", "2d", "1/3", "2/3", 0.8489], ["F", "3e", 0.5, 0, 0], ["F", "6i", 0.1765, 0.8235, 0.6976]]}}, "values": {"formation_energy_eV_per_atom": -1.999, "energy_above_hull_meV_per_atom": 40, "cohesive_energy_eV_per_atom": 3.65, "band_gap_eV": 1.06, "gap_is_direct": false, "least_direct_gap_eV": 1.09, "density_g_per_cm3": 7.62, "volume_Å3_per_atom": 16.25, "magnetic_order": "antiferromagnetic", "kind_of_order_is_decided_in_this_method": true, "net_moment_μB_per_formula_unit": 0.0, "formation_energy_with_spin_orbit_eV_per_atom": -1.937, "band_gap_with_spin_orbit_eV": 1.05, "dimensions_of_bonding": 3, "is_polar": false, "nearest_neighbours_Å": {"Cu–F": 1.85, "Pb–F": 2.25, "Tl–F": 2.53}, "neighbours": {"Tl1": "12 F at 2.84 to 3.32 Å", "Tl2 and Tl4": "12 F at 2.73 to 3.21 Å [TlF₁₂ cuboctahedron]", "Tl3": "9 F at 2.53 to 3.09 Å", "Pb": "6 F at 2.25 to 2.74 Å [PbF₆ octahedron, uneven bonds, angles 81 to 114°]", "Cu1": "6 F (4 at 1.92 to 1.95 and 2 at 2.30 to 2.36 Å) [CuF₆ octahedron, uneven bonds, angles 88 to 94°]", "Cu2": "6 F at 1.85 to 2.21 Å [CuF₆ octahedron, uneven bonds]", "F1": "2 Cu at 1.93 Å (180° apart) and 4 Tl (2 at 2.97 and 2 at 3.15 Å)", "F2": "2 Cu at 2.36 Å and 4 Tl (2 at 2.53 and 2 at 2.97 Å)", "F3": "1 Pb at 2.25 Å, 1 Cu at 2.30 Å (Pb–F–Cu 166°) and 4 Tl (1 at 2.83, 2 at 2.98 and 1 at 3.32 Å)", "F4": "1 Cu at 1.85 Å, 3 Tl (1 at 2.73 and 2 at 2.98 Å) and 1 Pb at 2.74 Å", "F5": "2 Cu at 1.95 and 2.21 Å (179° apart) and 4 Tl at 2.82 to 3.13 Å", "F6": "1 Cu at 2.04 Å, 1 Pb at 2.34 Å (Cu–F–Pb 168°) and 3 Tl (1 at 2.84, 1 at 3.00 and 1 at 3.09 Å)", "F7": "1 Cu at 1.92 Å, 1 Pb at 2.49 Å (Cu–F–Pb 175°) and 4 Tl at 2.97 to 3.21 Å"}, "shortest_distances_of_other_pairs_Å": {"Tl–Cu": 3.36, "Tl–Pb": 3.72, "Cu–Cu": 3.86, "Tl–Tl": 3.9}, "lowest_mixture_of_other_formulas": [{"formula": "Tl2CuF4", "space_group": "Cmce", "share_of_atoms": 0.467, "formation_energy_eV_per_atom": -1.911, "structure_is_from": "our own calculations"}, {"formula": "TlCuF3", "space_group": "I4/mcm", "share_of_atoms": 0.333, "formation_energy_eV_per_atom": -1.91, "structure_is_from": "our own calculations"}, {"formula": "PbF2", "space_group": "Fm-3m", "share_of_atoms": 0.2, "formation_energy_eV_per_atom": -2.557, "structure_is_from": "the Materials Project"}], "energy_above_that_mixture_meV_per_atom": 40}, "notes_on_the_results": {"notes": ["The crystal's relaxation began in space group P-3m1 with 15 atoms in the primitive cell, and didn't keep that symmetry.", "Through its 9 to 12 F, each Tl shares faces with 3 to 6 Tl, 0 to 3 Pb and 4 to 6 Cu, edges with 0 to 1 Tl and 0 to 3 Pb, and corners with 8 to 12 Tl. Through its 6 F, Pb shares faces with 5 Tl, edges with 3 Tl, and corners with 6 Cu. Through its 6 F, Cu1 shares faces with 8 Tl, and corners with 3 Pb and 3 Cu (Cu–F–Cu 179 to 180°). Through its 6 F, Cu2 shares faces with 7 Tl, and corners with 3 Pb and 3 Cu (Cu–F–Cu 179 to 180°).", "Against the structure on which the magnetic orders were first compared, the lowest one's relaxation strains the crystal by up to 3.3% and shifts atoms by up to 0.58 Å.", "The band gap is indirect, from a point near k = (0, 0.4, 0) to the zone-boundary point k = (1, 0, 0). The least direct gap lies at the zone-boundary point k = (1, 0, 0). Here k is in the reciprocal axes of the conventional cell.", "Without a U, the gap in r²SCAN of a compound with moments on an open d shell can be several times too narrow."]}, "run_times": {"relaxation_and_ground_state": ["The learned potential PET-MAD, first guess at the structure, which DFT may not use (15 atoms): 13 s on 4 vCPUs (AMD EPYC).", "r²SCAN single point, 5 runs (15 atoms): from 9 s (100 k-points, light settings) to 29 s (100 k-points, spin-polarised, light settings) on 4 vCPUs (Intel Xeon), summing to 89 s.", "r²SCAN single point, 12 runs (spin-polarised): from 12 s (15 atoms, 192 k-points, light settings) to 92 s (60 atoms, 48 k-points, light settings) on 16 vCPUs, summing to 6.8 min.", "r²SCAN relaxation, 9 runs (spin-polarised): from 21 s (15 atoms, 525 k-points, 2 steps) to 5.7 min (60 atoms, 144 k-points, 6 steps) on 16 vCPUs, summing to 19 min.", "r²SCAN single point with band energies, 3 runs (30 atoms, spin-polarised): from 23 s (16 k-points, bands at 10 k-points) to 1.8 min (80 k-points, bands at 75 k-points) on 16 vCPUs (Intel Xeon), summing to 3.9 min.", "r²SCAN+SOC single point with band energies (30 atoms, 16 k-points, bands at 10 k-points): 64 s on 16 vCPUs (Intel Xeon).", "Together these used 8.4 vCPU-hours."]}}